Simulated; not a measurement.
{"formula": "Cs3HSe2O8", "space_group": "C2/m", "property": "point defect", "of": {"defect": "Cs vacancy", "site": ["Cs", "4i", 0.1973, 0, 0.609]}, "method": {"name": "r²SCAN supercell at one k-point, searched from several starting structures in PBEsol, corrected for its size, and set against HSE06's band edges", "program": "VASP 6.6.1, with our DFT code for the band edges and the permittivity, and pydefect 0.10.1 for the correction"}, "notes": ["Charges from +1 to −1 were calculated, in a supercell of 56 atoms whose images lie 10.6 Å apart. There, at one mean-value k-point, away from Γ, VASP relaxed six defect structures with PBEsol, and then, with r²SCAN, the best at each charge that the defect held. A relaxation stops, often at its first step in the second functional, once it is predicted to gain under 4 meV more in the first or 8 meV in the second, and that gain is counted. One that runs out of steps may have up to 50 meV left. The size correction (after Kumagai and Oba) uses a static permittivity taken as 6 to over 200 by axis. In our DFT code's perturbation theory with r²SCAN a polar vibration is imaginary, at 618i cm⁻¹, so the crystal has no static permittivity of its own, and that vibration is taken as real and very soft. Of two sites it is on the one that is lowest at a charge of −1, by 0.45 eV in PBEsol. Its other charges were started only there, and on another site its levels may differ.", "The remaining notes are on the crystal's structure and ground state.", "The gap in r²SCAN is typically 20 to 30% too narrow, by our tests."], "caution": "Some of these results are doubtful; see the notes after them.", "structure": {"cell": {"a": 10.932, "b": 6.382, "c": 8.458, "beta": 112.09}, "sites": [["Cs", "2a", 0, 0, 0], ["Cs", "4i", 0.1973, 0, 0.609], ["H", "2b", 0, 0.5, 0], ["Se", "4i", 0.4301, 0, 0.2358], ["O", "4i", 0.2893, 0, 0.2608], ["O", "4i", 0.3961, 0, 0.0214], ["O", "8j", 0.0165, 0.2875, 0.3112]], "relaxed_in": "r²SCAN", "starting_structure": "a calculated one from the Materials Project"}, "values": {"stable_charges": null, "transition_levels": null, "formation_energy_with_fermi_level_at_valence_band_top_eV": null, "formation_energy_with_fermi_level_in_mid_gap_eV": null}, "ground_state": {"method": "r²SCAN", "program": "our DFT code", "energy_above_hull_meV_per_atom": 0, "magnetic_order": "none"}, "notes_on_the_results": {"notes": ["By its imaginary polar vibration the perfect crystal would distort at 0 K, and these numbers are for the undistorted form.", "In our DFT code's perturbation theory with r²SCAN a polar vibration at Γ is imaginary, at 618i cm⁻¹, so the crystal would distort, unless zero-point motion or heat holds it. The numbers below are for its undistorted form, and may include some of that distortion's gain. Any correction for the cell's size uses a stand-in for its permittivity. So they are printed only as calculated, and, whatever is said below, none counts as a value.", "The band edges are HSE06's, by our DFT code, 6.1 eV apart. Aligned by the mean electrostatic potential, HSE06's valence-band top lies 0.86 eV below r²SCAN's, and its conduction-band bottom 0.41 eV above r²SCAN's, whose gap is 4.80 eV with the supercell's settings. Unless it is said below, a deep level stays put while those edges move, so its depth changes by that edge's shift.", "As the Fermi level rises through the gap, the defect's charge goes from 0 to −1. (0/−1) lies 1.85 eV above the valence-band top and 4.21 eV below the conduction-band bottom: its hole traps itself on a pair of O that were 2.71 Å apart. That comes from the closed shell's own orbital, counted from the band edge, which avoids the self-interaction that spreads such a carrier. This level moves with that edge, so HSE06's shift is no part of its depth. No positive state was found to be stable in the gap (but no starting structure put a second hole into the first one's distortion).", "At a charge of −1, its 10 nearest O (at first 3.14 to 3.45 Å away) move about 0.15 Å outwards, its nearest H (at first 3.70 Å away) moves by under 0.05 Å on average, and its nearest Se (at first 3.78 Å away) moves about 0.1 Å outwards. At a charge of 0 the defect has the trapped hole. It is shared by two O, which close from 2.71 to 2.41 Å and hold 56% and 39% of its orbital. Another bond of 1.24 Å, between one H and one O, lengthens by 0.42 Å. Farther out, one H at 2.98 Å moves most, by 0.65 Å.", "Formation energy: 0.11 eV with the Fermi level in mid-gap (1.29 eV at the valence-band top and −2.92 eV at the conduction-band bottom), with a chemical potential, counted from the element at 0 K, of −3.77 eV for Cs, in equilibrium with solid Cs₂SeO₄ from the Materials Project, solid SeO₂ from the Materials Project and solid Cs(H₂SeO₃)(HSeO₃) from the Materials Project. By these energies the crystal can't form from H₂ and O₂ at 1000 K and 1 bar (−0.71 eV for H and −1.10 eV for O), so the growth that needs the least of those gases is taken, whether or not it is the best. Under the conditions that favour it least, it costs 0.07 eV more. Where the energy is below zero, the defect would form until it had moved the Fermi level.", "At a charge of 0 the defect can capture an electron from the conduction-band bottom, which frees 4.21 eV. The atoms then move, by 7.3 amu^½ Å in mass-weighted distance, and give 1.55 eV to phonons, so the emission peaks at 2.66 eV. Of that relaxation, 0.59 eV is the correction for the cell's size, mostly for the ions' polarisation beyond it. The motion and its forces are only those within the cell. By the forces that set off that motion, the phonons' mean energy is 67 meV, and so the Huang–Rhys factor is 23. That makes the band 0.76 eV wide at half its height in the cold, and 0.82 eV at 300 K. The two states' parabolas cross 1.1 eV up, which is the classical barrier to capture without light. Any error in HSE06's gap passes into these energies.", "Another form of this crystal is 3 meV per atom lower, so this one may be unstable to a distortion that this supercell can't hold."], "on_the_method": {"known_error": "This sort of defect wasn't checked systematically, but donors' levels deeper than 0.1 eV were 0.4 eV from measured ones on average, and anion vacancies' 0.6 eV; formation energies were 0.5 eV off for Schottky and Frenkel pairs, nearly all in halides, and a like calculation of neutral oxygen vacancies was 0.8 eV off."}}, "run_times": {"this_property": ["Our DFT code, r²SCAN single point (14 atoms, 30 k-points): 14 s on 4 vCPUs (Intel Xeon).", "Our DFT code, HSE06 single point with band energies (14 atoms, 18 k-points, bands at 3 k-points): 48 s on 16 vCPUs (Intel Xeon).", "Our DFT code, r²SCAN single point with band energies (14 atoms, 75 k-points, bands at 4 k-points): 23 s on 4 vCPUs (Intel Xeon).", "Our DFT code, r²SCAN DFPT Γ-point phonons, permittivity and Born charges with their ground state (14 atoms, 30 k-points, further k-points of its own for the field's response): 32 s on 16 vCPUs (Intel Xeon).", "pydefect, finite-size charge corrections, 14 runs: 2 to 7 s each on 4 vCPUs, summing to 46 s.", "Its runs, timed or not, include those on the perfect crystal, and any on an element, but not those behind its hull of competing phases."]}}